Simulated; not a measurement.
{"formula": "Sr3Al2As4", "space_group": "C2/c", "property": "point defect", "of": {"defect": "O on As's site", "site": ["As", "8f", 0.159, 0.0822, 0.5741]}, "method": {"name": "HSE06 supercell at one k-point, with the atoms held where r²SCAN+rVV10 left them after a search in PBEsol, and corrected for its size", "program": "VASP 6.6.1, with our DFT code for the band gap and the permittivities, and pydefect 0.10.1 for the correction", "known_error": "Twenty donors' levels were 0.13 eV from measured ones on average, but the eight deeper than 0.1 eV were 0.3 off and the worst 1.2."}, "notes": ["Charges from +1 to −1 were calculated, in a supercell of 54 atoms whose images lie 10.4 Å apart. There, at one mean-value k-point, away from Γ, VASP relaxed eleven defect structures with PBEsol, and then, with r²SCAN+rVV10, the best at each charge that the defect held. A relaxation stops, often at its first step in the second functional, once it is predicted to gain under 4 meV more in the first or 8 meV in the second, and that gain is counted. One that runs out of steps may have up to 50 meV left. The size correction (after Kumagai and Oba) uses a static permittivity of 13.6 to 17.4 by axis. Of two sites it is on the one that is lowest at a charge of +1, by 0.31 eV in PBEsol. Its other charges were started only there, and on another site its levels may differ.", "Only the nearest neighbours are listed, so longer bonds may be left out.", "The remaining notes are on the crystal's structure and ground state.", "The gap in r²SCAN+rVV10 is typically 20 to 30% too narrow, by our tests."], "caution": "Some of these results are doubtful; see the notes after them.", "values": {"host_band_gap_eV": 1.78, "stable_charges": null, "transition_levels": [{"charges": "+1/-1", "above_valence_band_eV": null, "below_conduction_band_eV": null}]}, "structure": {"cell": {"a": 13.5, "b": 10.442, "c": 6.806, "beta": 90.48}, "sites": [["Sr", "4e", 0, 0.0982, 0.25], ["Sr", "8f", 0.1221, 0.3704, 0.5381], ["Al", "8f", 0.205, 0.1234, 0.9189], ["As", "8f", 0.116, 0.3245, 0.0245], ["As", "8f", 0.159, 0.0822, 0.5741]], "relaxed_in": "r²SCAN+rVV10", "starting_structure": "a calculated one from the Materials Project"}, "ground_state": {"method": "r²SCAN+rVV10", "program": "our DFT code", "energy_above_hull_meV_per_atom": 0, "magnetic_order": "none"}, "notes_on_the_results": {"notes": ["VASP then ran HSE06 on two of the defect's structures and on the perfect cell, with the atoms held. Those are the states that were stable in r²SCAN or might become so, and the hybrid hasn't tested any other charge. The valence-band top is the perfect cell's highest level, moved by r²SCAN's step from its k-point to the true top, and the gap of 1.8 eV is HSE06's by our DFT code.", "As the Fermi level rises through the gap, the defect's charge seems to go from +1 to −1. (+1/−1) isn't settled: at a charge of 0, the search for a trapped electron found only one that has at most a quarter of its orbital on any one atom, and whose depth this method can't give. Whatever that state's energy, the charges +1 and −1 cross 1.38 eV above the valence-band top and 0.40 eV below the conduction-band bottom, so the donor level is at least that deep. The charge of −1 may not be stable at all, since the state at a charge of 0 may lie lower.", "Counting from the valence-band top, the study from r²SCAN+rVV10's energies, in the same gap, has (+1/−1) unsettled at 1.33 eV.", "At a charge of +1, it has 2 Al at 1.83 Å and 2 Sr at 2.85 to 3.12 Å, where As had 2 Al at 2.47 Å and 4 Sr at 3.06 to 3.10 Å (of which 2 Sr are now 3.66 to 3.86 Å away), and lies 0.7 Å off the site. At a charge of −1, it has 1 Al at 1.74 Å and 2 Sr at 2.35 to 2.41 Å, where As had 2 Al at 2.47 Å and 4 Sr at 3.06 to 3.10 Å (of which 2 Sr are now 3.57 Å away and 1 Al is now 3.41 Å away), and lies 1.1 Å off the site, and one Sr atom has moved 0.7 Å towards the defect's site."]}, "run_times": {"this_property": ["Our DFT code, r²SCAN single point (18 atoms, 24 k-points): 7 s on 4 vCPUs (AMD EPYC).", "Our DFT code, r²SCAN single point (18 atoms, 90 k-points): 14 s on 16 vCPUs (AMD EPYC).", "Our DFT code, r²SCAN single point with band energies (18 atoms, 24 k-points, bands at 64 k-points): 16 s on 16 vCPUs (AMD EPYC).", "Our DFT code, r²SCAN single point with band energies, 2 runs (18 atoms): 12 s (24 k-points, bands at 5 k-points) and 27 s (50 k-points, bands at 4 k-points) on 4 vCPUs (AMD EPYC).", "Our DFT code, HSE06 single point with band energies (18 atoms, 36 k-points, bands at 1 k-point): 2.2 min on 32 vCPUs (AMD EPYC).", "Our DFT code, r²SCAN DFPT Γ-point phonons, permittivity and Born charges with their ground state (18 atoms, 30 k-points, further k-points of its own for the field's response): 7.4 min on 16 vCPUs (Intel Xeon).", "pydefect, finite-size charge corrections, 16 runs: 2 to 3 s each on 4 vCPUs, summing to 40 s.", "Its runs, timed or not, include those on the perfect crystal, and the semilocal search for the defect's structures."]}}